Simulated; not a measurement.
{"title": "A matched pair for the selective deposition of HfO₂: HfCp₂Cl₂, with no inhibitor, on oxidised TiN and on SiO₂", "precursor": "HfCp₂Cl₂ [dichlorobis(cyclopentadienyl)hafnium]", "series": ["Selective deposition: HfCp₂Cl₂ [dichlorobis(cyclopentadienyl)hafnium], with no inhibitor, on two surfaces. The first is each member in turn, and the second is amorphous SiO₂ with 4.1 OH per nm²", "Selective deposition: each precursor, with no inhibitor, on two surfaces. The first is TiN(111), with a full layer of O in the places of the next N, and H on one O in three, and the second is amorphous SiO₂ with 4.1 OH per nm²"], "method": "Plane-wave PAW DFT, on periodic slabs. Learned potentials quenched any glass and proposed the poses and paths, and r²SCAN+rVV10 refined the lowest, so it gives the structures, bond lengths and charges. The other functionals' energies are single points on those structures, with hybrids only where the slab has a gap. A lower pose or path may exist, and only a few sorts of first reaction were searched.", "known_errors": "Such calculations failed our test of whether they predict a measured selectivity. A kinetic rule, which we fixed beforehand, turned their energies into a call of growth on one surface, on the other, or with no selectivity. It was right for 22 of 50 published cases (44%), where always saying “no selectivity” is right for 25. Of the 25 selective cases it got 6 and had 3 backwards, and it called 9 of the other 25 selective. Where all the functionals agreed it was right for 19 of 38. On 24 further cases it got 11, as does that same guess. This tests the slabs, the energies and that rule together, and says nothing of any one energy's accuracy. The simpler comparisons of rates that are given here weren't tested themselves, and neither they nor the methods' agreement should be read as a forecast of whether or where a film grows. Each surface is one small, ideal patch, which is taken to stay as it is. A rate is that of the most reactive site that was found, however scarce, so a face with few such sites can seem as reactive as one with many. Steps, grain boundaries, dirt, later reactions, the precursor's decomposition in the gas and the growth of nuclei are left out, so a ratio of first steps' rates isn't a film's selectivity. This method's transition states missed our check against measurements: r²SCAN+rVV10 put 18 of 19, mostly of small molecules on silicon and metals, lower against the gas than experiments do, and was off by 0.38 eV on average (76% of their mean size, or 3.7 decades in a rate at 250 °C), and rev-vdW-DF2 by 0.30 eV (59%). A second check judged r²SCAN+rVV10's mean errors by pass marks that we fixed beforehand. Its measurements are mostly of small molecules, and its desorptions mostly of weakly bound ones, near 200 K. The 55 free-energy barriers to desorption from metals were 22% off, mostly too high, which passes, but is no better than guessing one value for all (rev-vdW-DF2 was 30% off, mostly too low, and misses). Without Au and Ag r²SCAN+rVV10's error is 32%, which would miss. The 31 on bare oxides and graphite were 18% off, which passes (rev-vdW-DF2 was 29% off, and misses). The 20 prefactors of desorption were 1.5 decades off, mostly too high, which only just passes, but is no better than guessing one value for all. The 16 free-energy barriers to a first reaction on metals were 26% off, mostly too low, which misses (rev-vdW-DF2 was 26% off, mostly too low, and misses). The 14 free-energy barriers to a layer's decomposition on metals were 51% off, mostly too high, which misses, and is no better than guessing one value for all (rev-vdW-DF2 was 50% off, and misses). The worst was four times too high, in a perfect layer that left its fragments no free site, and 3 more layers gave no value. The 10 chances that a precursor reacts at a collision were 4.2 decades off, too high in 8, which misses, and is no better than guessing one value for all (rev-vdW-DF2 was 4.0 decades off, too high in 8, and misses). About half of those references are our estimates from the dose that saturates a face, whereas the calculation is for its best site. The 12 chances that H₂ or CH₄ reacts at a collision with a metal were 1.6 decades off, too high in 12, which passes (rev-vdW-DF2 was 1.0 decades off, too high in 10, and passes). The 43 full layers' densities were 27% off, which misses. On metals the outcome was right for 42 of 43 molecules that react on heating, and 18 of 27 that leave whole, which misses. Another 5 of its slowest cases hadn't ended. No rate was checked for a precursor of Mo, Ru or Hf, on a native oxide, or for any precursor on a layer. Our oxidised TiN ends in a closed, ordered layer, in which each O is bonded to three Ti, with no terminal OH or open Ti. In r²SCAN+rVV10 at 250 °C, eight inhibitors reacted 3 to 26 decades more slowly on it than on our amorphous TiO₂, so a real, disordered oxide on TiN may be far more reactive. The SiO₂ slab isn't in its lowest form. The values here count from the slab as it was prepared, unless they say otherwise.", "definitions": "Energies are electronic ones, in eV, with no zero-point term. A binding energy, a top and a reaction energy count from the surface and the molecule apart, and are negative where they lie lower. A reaction's top is its highest saddle, or what stands in for one, and its products may lie higher still. Its barrier is that top above the whole molecule's bound state, as it's given. No barrier was searched between that state and the gas or a path's start, so the desorption barrier is taken as the binding's size. A reaction's values are those of the site where its path was followed, and its product may lie lower at another. A table of the fastest reaction's rates takes each method's own fastest at each temperature. A star marks what is bound to the surface, and ·H a molecule or ligand that has taken up a hydrogen.", "rates": {"about": "Rates are by transition-state theory, from each named method's energies on r²SCAN+rVV10's structures, with a value for each temperature. The spread is the range of the methods' logarithms. rev-vdW-DF2 and optB88-vdW are close kin, so their agreement shows little. Gases are ideal, with their translation, rigid rotation, symmetry number and spin. Calculated vibrations are r²SCAN+rVV10's harmonic ones, of the whole molecule and of the surface's light atoms that it engages. A small imaginary one counts as real, and any under 50 cm⁻¹ is raised to that. Estimated vibrations come from a rule of ours, which turns a gas's rigid motions into soft vibrations and is fitted to calculated ones, so their prefactors are only typical ones. On 919 calculated states, most of them outside that fit, it misses the free energy's thermal part by 12% on average (about 13-fold in a rate at 280 °C), and by far more with bulky ligands, so it's shifted to match a like calculated state where there is one. Every site is taken to cover 0.2 nm², to match the calculated one, to ignore its neighbours and to trap each molecule that strikes it while it's empty. Desorption follows from that by detailed balance. “At once” marks a constant over kT/h, about 10¹³ s⁻¹, where this theory fails and no spread is given. A reaction's rate is how fast an unreacted site is converted for good, if that were its only reaction. A product can fall back until its by-product leaves, or until a further step uses it up, which is assumed to take a second. Only the time that a site spends unreacted is counted, so a rate can exceed that step's. The rate includes the wait for a molecule, so it can't exceed the collisions, and methods that all reach that limit may still differ on the barrier. Tunnelling, other conformers and a weakly bound molecule's free gliding are left out, so the spread isn't the whole error. These are single steps on an ideal face, and not rates of growth.", "celsius": [150, 250, 350], "pressures_Pa": {"precursor": 10}}, "surfaces": {"oxidised TiN": {"is": "TiN(111), with a full layer of O in the places of the next N, and H on one O in three", "note": "The full, ordered layer is an idealised ending.", "work_function_eV": {"r²SCAN+rVV10": 3.53}}, "SiO₂": {"is": "amorphous SiO₂ with 4.1 OH per nm²", "note": "This is one patch of 1.5 nm² of one glass, whose sites differ from each other and from other patches'. It has strained small rings, and hollows about 5 Å deep.", "its_form_here": "These are the values of another form of the surface, 0.02 eV below the prepared one in r²SCAN+rVV10, to which it relaxed once a molecule was taken off.", "slab's_band_edges_from_the_vacuum_eV": {"r²SCAN+rVV10": {"highest_filled": -7.93, "lowest_empty": -1.73}, "HSE06-D3(BJ)": {"highest_filled": -8.87, "lowest_empty": -1.55}}}}, "precursor_on_the_clean_surfaces": {"oxidised TiN": {"cell": "0.93 nm², 112 atoms before the gas, 3×3 k-points and 540 eV", "whole_molecule": {"held_by": "1 hydrogen bond between its Cl and the face's H", "shortest_distances_Å": {"its Cl to the face's H": 2.18}, "bader_charge_of_the_bound_molecule_e": 0.04, "binding_energy_eV": {"r²SCAN+rVV10": -1.08, "rev-vdW-DF2": -0.94, "optB88-vdW": -1.17, "spread": "0.23 eV (21%)"}, "vibrations": "calculated", "desorption": {"log10_prefactor_per_second_at_250_C": 18.0, "log10_rate_constant_per_second": {"r²SCAN+rVV10": [6.4, 8.6, 10.1], "rev-vdW-DF2": [8.0, 9.9, 11.2], "optB88-vdW": [5.2, 7.7, 9.3], "spread": [2.8, 2.2, 1.9]}}}, "fastest_reaction_by_r²SCAN+rVV10_at_250_C": {"equation": "O–H* + HfCp₂Cl₂ → O–Hf(C₅H₅)₂Cl* + HCl", "doubts": ["Some of these results are doubtful; see the notes after them."], "sort": "exchange of its Cl with the face's O–H", "lengths_at_its_top_Å": {"O–H, parting": 1.06, "H–Cl, forming": 1.7, "Hf–O, forming": 2.35}, "barrier_eV": {"r²SCAN+rVV10": 1.5, "rev-vdW-DF2": 1.51, "optB88-vdW": 1.45, "spread": "0.06 eV (4%)"}, "top_eV": {"r²SCAN+rVV10": 0.42, "rev-vdW-DF2": 0.57, "optB88-vdW": 0.28, "spread": "0.29 eV (69%)"}, "reaction_energy_with_the_by_product_in_the_gas_eV": {"r²SCAN+rVV10": 0.6, "rev-vdW-DF2": 0.68, "optB88-vdW": 0.42, "spread": "0.26 eV (43%)"}, "desorption_barrier_of_the_by_product_eV": {"r²SCAN+rVV10": 0.46, "rev-vdW-DF2": 0.42, "optB88-vdW": 0.49, "spread": "0.07 eV (15%)"}, "vibrations": "calculated", "log10_prefactor_per_second_at_250_C": 11.3, "notes_on_the_results": {"doubts": ["Another proposed path, which might be lower, came to nothing in DFT."]}}, "log10_rate_of_the_fastest_reaction_per_site_per_second": {"r²SCAN+rVV10": [-7.8, -6.8, -6.1], "rev-vdW-DF2": [-9.5, -8.2, -7.3], "optB88-vdW": [-6.1, -5.5, -5.0], "spread": [3.4, 2.7, 2.3]}, "other_reactions": [{"equation": "O–H* + HfCp₂Cl₂ → O–Hf(C₅H₅)Cl₂* + CpH", "r²SCAN+rVV10": {"top_eV": 0.72, "reaction_energy_with_the_by_product_in_the_gas_eV": -0.89, "the_same_with_the_product_settled_to_a_lower_form_which_the_rates_do_not_use_eV": -1.04}}]}, "SiO₂": {"cell": "1.45 nm², 101 atoms before the gas, 1×1 k-points and 540 eV", "whole_molecule": {"held_by": "1 hydrogen bond between its Cl and the face's H", "shortest_distances_Å": {"its Cl to the face's H": 2.09}, "bader_charge_of_the_bound_molecule_e": 0.07, "binding_energy_eV": {"r²SCAN+rVV10": -1.31, "rev-vdW-DF2": -1.22, "optB88-vdW": -1.56, "HSE06-D3(BJ)": -1.51, "ωB97M-V": -1.39, "spread": "0.34 eV (26%)"}, "vibrations": "calculated", "desorption": {"log10_prefactor_per_second_at_250_C": 18.4, "log10_rate_constant_per_second": {"r²SCAN+rVV10": [4.0, 6.7, 8.6], "rev-vdW-DF2": [5.1, 7.6, 9.3], "optB88-vdW": [1.0, 4.3, 6.6], "HSE06-D3(BJ)": [1.6, 4.8, 7.0], "ωB97M-V": [3.0, 6.0, 7.9], "spread": [4.1, 3.3, 2.7]}}}, "fastest_reaction_by_r²SCAN+rVV10_at_250_C": {"equation": "O–H* + HfCp₂Cl₂ → O–Hf(C₅H₅)₂Cl* + HCl", "sort": "exchange of its Cl with the face's O–H", "lengths_at_its_top_Å": {"O–H, parting": 1.08, "H–Cl, forming": 1.72, "Hf–O, forming": 2.19}, "barrier_eV": {"r²SCAN+rVV10": 0.87, "rev-vdW-DF2": 0.93, "optB88-vdW": 1.03, "HSE06-D3(BJ)": 1.04, "ωB97M-V": 0.96, "spread": "0.17 eV (20%)"}, "top_eV": {"r²SCAN+rVV10": -0.45, "rev-vdW-DF2": -0.29, "optB88-vdW": -0.53, "HSE06-D3(BJ)": -0.47, "ωB97M-V": -0.43, "spread": "0.24 eV (53%)"}, "reaction_energy_with_the_by_product_in_the_gas_eV": {"r²SCAN+rVV10": -0.23, "rev-vdW-DF2": -0.16, "optB88-vdW": -0.34, "HSE06-D3(BJ)": -0.26, "ωB97M-V": -0.26, "spread": "0.18 eV (78%)"}, "desorption_barrier_of_the_by_product_eV": {"r²SCAN+rVV10": 0.3, "rev-vdW-DF2": 0.26, "optB88-vdW": 0.33, "HSE06-D3(BJ)": 0.27, "ωB97M-V": 0.26, "spread": "0.07 eV (23%)"}, "vibrations": "calculated", "log10_prefactor_per_second_at_250_C": 11.3, "notes_on_the_results": {"doubts": ["A path with a saddle 0.41 eV lower was passed over, for its poorer product or its other stages."]}}, "log10_rate_of_the_fastest_reaction_per_site_per_second": {"r²SCAN+rVV10": [1.7, 1.1, 0.4], "rev-vdW-DF2": [0.2, -0.4, -0.9], "optB88-vdW": [0.0, 1.7, 1.1], "HSE06-D3(BJ)": [-0.2, 1.2, 0.5], "ωB97M-V": [0.8, 0.9, 0.3], "spread": [1.9, 2.1, 2.0]}, "other_reactions": [{"equation": "O–H* + HfCp₂Cl₂ → O–Hf(C₅H₅)Cl₂* + CpH", "r²SCAN+rVV10": {"top_eV": 0.07, "reaction_energy_with_the_by_product_in_the_gas_eV": -0.76}, "notes_on_the_results": {"doubts": ["A neighbouring proton served, and at the path's end its group hasn't got the reacting group's own in return."]}}]}}, "comparison": {"about": "These are calculated steps on ideal slabs, and no forecast of whether or where a film grows, even where the methods agree. A rule that we built on such steps called 22 of 50 published cases of selective deposition rightly (44%), where always saying “no selectivity” gets 25. What follows comes from the same states as the rates above. The precursor's uptake is how often an empty site gains it for at least a second. Where the bound molecule stays that long, every collision is assumed to count, less any that a calculated saddle before that state turns back. Otherwise it's the collisions times the chance of its likeliest reaction that leaves its central atom there. It has a range where a product can fall back or carry that atom off, or where the whole molecule, if it ignored its neighbours, would fill most sites but leaves within a second, as the further step that uses that state up takes a second or no time. Where r²SCAN+rVV10 has a by-product leave within that second, its calculated exit is the further step, and gives no range.", "log10_of_the_precursor's_uptake_on_oxidised TiN_over_that_on_SiO₂": {"r²SCAN+rVV10": ["-11.9 to -9.8", -7.9, -6.5], "rev-vdW-DF2": [-9.8, -7.8, -6.5], "optB88-vdW": ["-10.2 to -9.1", -7.3, -6.1], "spread": [2.1, 0.6, 0.4]}, "at_250_C": "By r²SCAN+rVV10, on oxidised TiN the precursor is taken up by reacting (O–H* + HfCp₂Cl₂ → O–Hf(C₅H₅)₂Cl* + HCl), at about 10^-7 s⁻¹. On oxidised TiN that reaction may have an easier way than the one that is given, so the rate may be too low. On SiO₂ the precursor is taken up by reacting (O–H* + HfCp₂Cl₂ → O–Hf(C₅H₅)₂Cl* + HCl), at about 10^1 s⁻¹. On SiO₂ that reaction may have an easier way than the one that is given, so the rate may be too low. Its calculated uptake is at least tenfold faster on SiO₂ by all 3 methods."}, "run_times": {"about": "Measured hours of all the calculations that this pair draws on, most of which other records share. A card is a GPU.", "programs": ["dft", "dft", "PET-MAD-S 1.6.0", "simple-dftd3 1.7"], "r²SCAN+rVV10": {"core_hours": 994.4, "card_hours": 0.24}, "rev-vdW-DF2": {"core_hours": 30.15}, "optB88-vdW": {"core_hours": 32.16}, "HSE06-D3(BJ)": {"core_hours": 0.11, "card_hours": 0.05}, "ωB97M-V": {"core_hours": 0.3, "card_hours": 0.12}, "searches, and other runs": {"core_hours": 229.08, "card_hours": 0.09}}}